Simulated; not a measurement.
{"fragment": "CHOH", "formula": "CH2O", "covered_by": "CO*, 12 in the cell, or 10.7 a nm²", "face": "Mo(110)", "about": "Part of a network of reactions for the thermal atomic layer deposition of Mo on itself. The slab was cut from the crystal at rev-vdW-DF2's lattice (a = 3.149 Å), and is 6.7 Å thick, with its lowest 50% of atoms held. In rev-vdW-DF2's tests of this slab with Cl, CO and an adatom, a finer k-mesh than the energies' moved an energy of adsorption by up to 0.03 eV (1.5%), a wider cell (where the site was the same) by 0.02 eV (0.8%), and more held layers by 0.02 eV (0.9%), where the percentages are of those energies' mean size. ", "method": "Plane-wave PAW DFT in our DFT code. rev-vdW-DF2 made the structures and vibrations, from starts that learned potentials proposed, and r²SCAN+rVV10, optB88-vdW and RPBE are single points on those structures. optB88-vdW is close kin to rev-vdW-DF2, so their agreement shows little. RPBE has no dispersion, so it binds large fragments too weakly, to the slab and to each other. A star marks what is adsorbed. Energies are electronic, with no zero-point energy unless they say so. PET-MAD ran with D3 dispersion. The slab is Mo64, with its lowest 32 atoms held, in a cell of 1.12 nm² by 22.5 Å, with a dipole correction. Its k-mesh is 2×2 shifted for structures and 3×3 for energies, which are extrapolated from a Gaussian smearing of 0.2 eV. Each energy had a search for lower electronic states. rev-vdW-DF2's also tested for a magnet, and the other methods have spin only where it found one. In a bond or a structure the slab's atoms are marked (s) and the layer's (l), and z is from the slab's highest atom under the layer alone. Atoms count as bonded within 1.22 times the sum of their covalent radii plus 0.1 Å, and hollows of different stacking aren't told apart. Wavenumbers are with the slab held still, so by the reduced mass the stretch of a bond to one of its atoms is too low, by up to about half where that atom is much the lighter. The layer is held still too, so the stretch of a heavy atom's bond to one of its light atoms can be several times too low. The layer's copies are spectators, and whatever the equation names is added to them. Every structure has that same count, which stay whole on the slab but are arranged anew, and its energy is taken against the layer alone, as its own search arranged it, which needn't be the lowest way. What is added can squeeze the spectators into the rest of a small cell, which can cost more than on a wide face at this coverage. Only a metal atom that is added, bare or in a complex, may bond to spectators, and not if one of its ligands is their like. Any other bond to one counts as another species, and so as another step. Whether such a layer would form, or last at a process's temperature, isn't tested here.", "the_layer_alone_in_rev-vdW-DF2": {"copies_by_their_bonds": {"C to 1 Mo": 8, "C to 3 Mo": 4}}, "known_errors": ["Against 9 binding energies of H, O and small molecules on Ru, Rh and Ir, derived from measurements, the mean absolute error was 0.33 eV (29% of the mean size) in rev-vdW-DF2, 0.49 (43%) in r²SCAN+rVV10, 0.33 (29%) in optB88-vdW and 0.29 (25%) in RPBE. In rev-vdW-DF2, all of them were too strong. RPBE's error is mostly that of NH₃ and two alkanes, which it binds too weakly or not at all. In rev-vdW-DF2, 7 differences between them of over 0.2 eV (0.61 on average) were 25% off, and 100% had the right sign. So rev-vdW-DF2 missed our pass mark (0.2 eV and 25%, with differences under 50% off and 85% right in sign). Trends between faces are barely tested. No measured case had a halogen, a precursor or a large ligand, or was on Mo or a compound.", "That check is of clean faces. Among spectators only two values were checked, water's binding among O on Ru and CO's barrier to burning among O on Rh (with 0.44 of a layer, against the measured 0.5), and the mean absolute error was 0.18 eV (20% of the mean size) in rev-vdW-DF2, 0.33 (37%) in r²SCAN+rVV10, 0.18 (21%) in optB88-vdW and 0.27 (30%) in RPBE. These are too few for a pass.", "A lower arrangement may exist. A fragment that is no step's reactant has seldom had such a start.", "Of 161 random states and tops on covered faces, a search twice as long from another seed found one lower by over 0.1 eV for 29 (18%), by 1.12 eV at most, and only a higher one for 25. It found one for 1 of the 2 that had none.", "In 14 random cases with no spin in the narrower cells, VASP's r²SCAN+rVV10 gave the saddles' heights over their two ends within 0.008 eV of this program's on average (1.0% of their mean size), and 0.04 eV at worst."], "search": "The learned potential PET-MAD relaxed 72 starts, and then 48 changes to the lowest. Some were set aside, as it broke up (3 starts); it bonded to a spectator (1 start). Another learned potential relaxed the lowest again. DFT relaxed 5 of the proposed structures.", "reaction": "CH4(g) + H2O(g) → CHOH* + 2 H2(g)", "its_energy_eV": {"covered": {"rev-vdW-DF2": 1.74, "r²SCAN+rVV10": 1.71, "optB88-vdW": 1.85, "RPBE": 3.13, "range": "1.42 eV, 67% of their mean size (0.14 eV without RPBE)", "signs": "agree"}, "clean": {"rev-vdW-DF2": 0.97, "r²SCAN+rVV10": 1.02, "optB88-vdW": 0.99, "RPBE": 1.75}}, "rise_from_the_clean_face_eV": {"rev-vdW-DF2": 0.77, "r²SCAN+rVV10": 0.68, "optB88-vdW": 0.86, "RPBE": 1.38, "range": "0.70 eV, 76% of their mean size (0.18 eV without RPBE)", "signs": "agree"}, "in_rev-vdW-DF2": {"bonded": "C to 3 Mo; O to 1 Mo", "bonded_on_the_clean_face": "C to 3 Mo; H to 1 Mo; O to 1 Mo", "bonds_to_the_slab_Å": {"C1–Mo(s)": [2.18, 2.22, 2.23], "O3–Mo(s)": [2.22]}, "own_bonds_Å": {"C1–H2": 1.12, "C1–O3": 1.41, "O3–H4": 1.02}, "bader_charge_e": -0.5, "bader_charges_e": {"C1": -0.16, "H2": 0.08, "O3": -1.04, "H4": 0.61}, "work_function_eV": {"the_layer_alone": 6.63, "with_it": 6.45}, "wavenumbers_cm-1": "227 248 283 370 417 636 942 976 1173 1302 2796 2812", "to_the_nearest_spectators_Å": ["H4–O(l) 1.63", "H2–O(l) 2.43", "C1–C(l) 2.51"], "structure_Å": "C1 0.00 0.00 1.42; H2 -0.33 -0.86 2.06; O3 0.93 0.78 2.14; H4 1.63 0.19 2.58; Mo(s) 1.40 0.97 -0.02; Mo(s) -0.38 -1.61 -0.07; Mo(s) -1.36 0.97 0.02; O(l) 2.95 -0.77 2.42; O(l) 0.48 -2.99 2.91; C(l) -2.08 1.31 1.89"}, "doubts": ["Some of these results are doubtful; see the notes after them."], "notes_on_the_results": {"doubts": ["In rev-vdW-DF2 1 of 5 starts of CHOH* on the clean face didn't stay as they were. The lowest of those became COH* + H*, 0.67 eV below the given state, which may be short-lived."]}, "run_times": ["a search for a fragment's layers with the learned potential PET-MAD (104 atoms): 2,762 s on 16 vCPUs (AMD EPYC).", "anneals by molecular dynamics, and relaxations with a learned potential, and not DFT (88 atoms): 91 s on one shared H100.", "relaxations with a learned potential, and not DFT, 2 runs (88 to 92 atoms): 1 s each on one shared H100.", "rev-vdW-DF2 relaxation of a slab in our DFT code, 9 runs (88 to 92 atoms): 81 to 681 s each on 16 vCPUs (AMD EPYC, Intel Xeon).", "rev-vdW-DF2 single point on a slab in our DFT code, with a search for lower electronic states, 3 runs (88 to 92 atoms): 35 to 406 s each on 16 vCPUs (AMD EPYC, Intel Xeon).", "a search for a fragment's poses with the learned potential PET-MAD (68 atoms): 107 s on 16 vCPUs (AMD EPYC).", "a search for a fragment's poses among spectators with the learned potential PET-MAD (92 atoms): 541 s on 16 vCPUs (AMD EPYC).", "r²SCAN+rVV10 single point on a slab in our DFT code, with a search for lower electronic states, 2 runs (88 to 92 atoms): 129 to 192 s each on 16 vCPUs (AMD EPYC).", "optB88-vdW single point on a slab in our DFT code, with a search for lower electronic states, 2 runs (88 to 92 atoms): 42 to 55 s each on 16 vCPUs (AMD EPYC).", "RPBE single point on a slab in our DFT code, with a search for lower electronic states, 2 runs (88 to 92 atoms): 41 to 42 s each on 16 vCPUs (AMD EPYC).", "rev-vdW-DF2 force constants of an adsorbate by finite differences in our DFT code (92 atoms): 324 s on 16 vCPUs (AMD EPYC)."]}